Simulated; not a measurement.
{"formula": "Ca2PCl", "space_group": "C2/c", "property": "spin–orbit splittings at the band edges", "method": {"name": "r²SCAN with spin–orbit coupling", "program": "dft", "known_error": "In our tests on 11 semiconductors with no atom heavier than tellurium, r²SCAN's split-off energies were typically 5% under the measured ones (in Carrier and Wei, arXiv:cond-mat/0403409), while its gaps are usually too narrow, and its spin splittings have had only one test against measurement (Sakano et al., arXiv:1205.3005)."}, "notes": ["The bands, and so the gap, were made self-consistent with spin–orbit coupling, with no atom moved.", "The crystal has an inversion, which with time reversal keeps every level twofold, so no band's spins are split.", "The remaining notes are on the crystal's structure and ground state.", "The gap in r²SCAN+rVV10 is typically 20 to 30% too narrow, by our tests."], "values": {"r²SCAN_gap_without_the_coupling_eV": 1.71, "r²SCAN_gap_with_the_coupling_eV": 1.71, "valence_top_at": "Γ", "conduction_bottom_at": "Γ", "valence_spin_splitting_meV": 0, "valence_spin_splitting_coefficient_α_eV_Å": 0, "conduction_spin_splitting_meV": 0, "conduction_spin_splitting_coefficient_α_eV_Å": 0}, "structure": {"cell": {"a": 8.192, "b": 16.291, "c": 7.194, "beta": 124.5}, "sites": [["Ca", "8f", 0.2132, 0.0631, 0.2221], ["Ca", "8f", 0.2351, 0.1882, 0.7216], ["P", "4e", 0, 0.193, 0.25], ["P", "4e", 0, 0.9323, 0.25], ["Cl", "4e", 0, 0.444, 0.25], ["Cl", "4e", 0, 0.6807, 0.25]], "relaxed_in": "r²SCAN+rVV10", "starting_structure": "a guess, made by putting other elements into another crystal's structure, and relaxing or resizing it with learned potentials"}, "ground_state": {"method": "r²SCAN+rVV10", "program": "dft", "energy_above_hull_meV_per_atom": 0, "magnetic_order": "none"}, "notes_on_the_results": {"notes": ["Without the coupling, neither edge is a threefold level that lies clear of the other bands, so no split-off energy is given."]}, "run_times": {"this_property": ["r²SCAN single point (16 atoms, 36 k-points): 20 s on 4 vCPUs (Intel Xeon).", "r²SCAN single point (16 atoms, 120 k-points): 14 s on 16 vCPUs (Intel Xeon).", "r²SCAN single point with band energies (16 atoms, 36 k-points, bands at 44 k-points): 5 s on 16 vCPUs (AMD EPYC).", "r²SCAN single point with band energies (16 atoms, 36 k-points, bands at 10 k-points): 26 s on 4 vCPUs (Intel Xeon).", "r²SCAN+SOC single point with band energies (16 atoms, 36 k-points, with a search for the band edges over many further k-points): 25 s on 16 vCPUs (Intel Xeon).", "Together these used 15 vCPU-minutes."]}}